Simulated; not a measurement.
{"formula": "Cs2NpO4", "space_group": "I4/mmm", "property": "magnetic ground state among collinear orders", "method": {"name": "r²SCAN", "program": "dft", "known_error": "On compounds of Ce, Yb and the actinides in our tests, it told rightly whether a magnet has a net moment or is an antiferromagnet in 29 of 41, and gave moments to 30 of 43 that have no magnetic order."}, "notes": ["The moments are spins alone, and a site's is that within a sphere whose radius is about 0.4 of its atom's shortest bond.", "A label such as O2 counts that element's sites, in the structure's order.", "The values with spin–orbit coupling rest on a further run, with no atom moved and the spins started along c. All the others leave it out. A small change in an actinide's spin doesn't show that the coupling matters little.", "A partly filled 5f shell has several states in r²SCAN, and a calculation can end in one that is up to 0.1 eV per atom above the lowest, with another gap and another ranking of the magnetic orders.", "The moments on neptunium are the spins alone, without the orbital moment, which opposes the spin and is usually as large or larger. The real moments on neptunium, and their order, may be quite different, or they may vanish.", "r²SCAN puts the filled 5f levels of neptunium too high and the empty ones too low, so the real gap may be much wider than r²SCAN's, as it was by 1.5 to 2 eV in our tests of three dioxides.", "With spin–orbit coupling a gap in r²SCAN is usually too narrow, so it needn't be nearer the real one than the gap without."], "caution": "Some of these results are doubtful; see the notes after them.", "structure": {"cell": {"a": 4.376, "c": 14.939}, "sites": [["Cs", "4e", 0, 0, 0.3454], ["Np", "2a", 0, 0, 0], ["O", "4c", 0, 0.5, 0], ["O", "4e", 0, 0, 0.127]], "relaxed_in": "r²SCAN", "starting_structure": "a calculated one from the Materials Project"}, "values": {"magnetic_order": "antiferromagnetic", "kind_of_order_is_decided_in_this_method": true, "net_moment_μB_per_formula_unit": 0.0, "site_moments_μB": {"Np": [0.93, -0.93], "O2": [0.04, -0.04]}, "with_spin_orbit": {"sizes_of_spin_moments_μB": {"Np": 0.88}}, "without_it_on_the_same_k_points": {"sizes_of_spin_moments_μB": {"Np": 0.93}}, "list_of_orders": [{"order": "the ground state's order (spins opposed in all of the Np–Np pairs at 4.38 Å and half at 8.09 Å)", "energy_meV_per_magnetic_atom": -12.3}, {"order": "spins opposed in half of the Np–Np pairs at 4.38 Å and half at 8.09 Å", "energy_meV_per_magnetic_atom": -6.0}, {"order": "spins opposed in none of the Np–Np pairs at 4.38 Å and all at 8.09 Å", "energy_meV_per_magnetic_atom": -0.1}, {"order": "parallel spins", "energy_meV_per_magnetic_atom": 0}]}, "ground_state": {"method": "r²SCAN", "program": "dft", "energy_above_hull_meV_per_atom": 0}, "notes_on_the_results": {"notes": ["By their coarse meshes of k-points, the list's energies can be several meV off.", "Spins are opposed in all of the Np–Np pairs at 4.38 Å and in none at 6.19 Å. The spins form alternating (110) layers, 3.1 Å apart. The pairs that O bridges at over 140° are Np–O–Np at 4.38 Å (180°), all opposed.", "This is the lowest state found from five collinear starts. The list's distances and energies, per Np, are from rougher runs with fewer k-points, on the structure relaxed from parallel spins. With the full k-points, and relaxed only where that promised a gain, this state lies 12.3 meV per Np below parallel spins. Relaxing this order promised next to no gain, so its structure is the one to which the parallel start relaxed. The list leaves out the state without moments, which lies at +648."]}}